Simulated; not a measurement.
{"formula": "CaPd8Cu4", "space_group": "I4/mmm", "property": "relaxed structure and formation energy", "method": {"name": "r²SCAN", "program": "dft", "known_error": "On alloys and other crystals with few anions or none in our tests, it missed measured formation enthalpies by 0.05 eV per atom and volumes by 1.5% on average. Its competing phases and elements may have used any of our builds. Put on one zero, their energies agreed within 0.13 meV per atom in nine of ten, but about one magnetic run in fifty ended in another state."}, "notes": ["A learned potential took the relaxation's first steps, and DFT finished it. No distortion of lower symmetry was looked for, except any that an order of spins or orbitals brings, so the crystal may be unstable against one.", "The hull is built from a list of measured and predicted phases of these elements, in the same method. Most of those were relaxed by a learned potential and then loosely by DFT, which in a few left the potential's cell as it was.", "In our tests the cohesive energies of 22 transition metals missed by 0.4 eV per atom on average, and a compound carries its elements' errors in proportion.", "The states at the Fermi level are averaged over about 0.1 eV.", "A label such as Pd1 counts that element's sites, in the structure's order.", "The formation energy is relative to fcc Ca, fcc Pd (ferromagnetic in r²SCAN, unlike the real metal; the moments lower that metal by about 10 meV per Pd atom) and fcc Cu.", "Our list of phases has no other structure of this formula, so none was compared."], "structure": {"cell": {"a": 8.874, "c": 4.935}, "sites": [["Ca", "2a", 0, 0, 0], ["Pd", "8i", 0.3497, 0, 0], ["Pd", "8j", 0.2811, 0.5, 0], ["Cu", "8f", 0.25, 0.25, 0.25]], "relaxed_in": "r²SCAN", "before_relaxation": {"source": "a calculated one from the Alexandria database", "space_group": "I4/mmm", "cell": {"a": 8.995, "c": 4.981}, "sites": [["Ca", "2a", 0, 0, 0], ["Pd", "8i", 0.3503, 0, 0], ["Pd", "8j", 0.2818, 0.5, 0], ["Cu", "8f", 0.25, 0.25, 0.25]]}}, "values": {"formation_energy_eV_per_atom": -0.246, "energy_above_hull_meV_per_atom": 6, "cohesive_energy_eV_per_atom": 4.13, "band_gap_eV": 0.0, "states_at_fermi_level_per_eV_per_atom": 0.65, "unenhanced_sommerfeld_coefficient_mJ_per_K2_per_mol_of_atoms": 1.52, "density_g_per_cm3": 9.79, "volume_Å3_per_atom": 14.95, "magnetic_order": "none", "dimensions_of_bonding": 3, "is_polar": false, "nearest_neighbours_Å": {"Cu–Cu": 2.47, "Pd–Cu": 2.55, "Pd–Pd": 2.67, "Ca–Pd": 3.1}, "neighbours": {"Ca": "12 Pd (4 at 3.10 and 8 at 3.14 Å) and 8 Cu at 3.37 Å", "Pd1": "9 Pd at 2.67 to 3.11 Å, 4 Cu at 2.69 Å and 1 Ca at 3.10 Å", "Pd2": "4 Cu at 2.55 Å, 6 Pd (2 at 2.73, 2 at 2.75 and 2 at 2.83 Å) and 2 Ca at 3.14 Å [distorted icosahedron]", "Cu": "2 Cu at 2.47 Å, 8 Pd (4 at 2.55 and 4 at 2.69 Å) and 2 Ca at 3.37 Å [icosahedron]"}, "lowest_mixture_of_other_formulas": [{"formula": "PdCu", "space_group": "Pm-3m", "share_of_atoms": 0.615, "formation_energy_eV_per_atom": -0.124, "structure_is_from": "the Materials Project"}, {"formula": "CaPd3", "space_group": "R-3m", "share_of_atoms": 0.308, "formation_energy_eV_per_atom": -0.571, "structure_is_by_analogy": true}, {"formula": "Pd", "share_of_atoms": 0.077}], "energy_above_that_mixture_meV_per_atom": 6}, "notes_on_the_results": {"notes": ["The relaxed crystal is itself among the listed phases, one from Alexandria.", "No lower state came from starting with parallel spins."]}, "run_times": {"relaxation_and_ground_state": ["The learned potential PET-MAD, first guess at the structure, which DFT may not use (13 atoms): 14 s on 4 vCPUs (Intel Xeon).", "r²SCAN single point, 5 runs (13 atoms): from 9 s (45 k-points, spin-polarised) to 40 s (500 k-points) on 4 vCPUs (Intel Xeon), summing to 2.1 min.", "r²SCAN relaxation (13 atoms, 180 k-points, 5 steps): 17 s on 16 vCPUs (Intel Xeon).", "r²SCAN single point with band energies (13 atoms, 256 k-points, bands at 140 k-points): 24 s on 16 vCPUs (Intel Xeon).", "Together these used 20 vCPU-minutes."]}}